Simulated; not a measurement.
{"formula": "ZrPtZn2", "space_group": "Cmcm", "property": "orbital make-up of the electronic states", "method": {"name": "r²SCAN, with Löwdin's projections of the states", "program": "our DFT code", "known_error": "In our tests on 61 crystals, our DFT code and VASP agreed within 0.05 eV on a centre and 1 point on a share nine times in ten, but another choice of orbitals often changes a share by 10 to 60% of itself, and typically moves a centre by 0.1 eV, or by 0.3 for an early metal's d and 0.7 for a metal's p."}, "notes": ["Our DFT code projects the states on free atoms' orbitals, made orthogonal by Löwdin's method, and our own script averages over energy, so counts and shares are approximate.", "A shell's centre is the mean energy of the middle 80% of its filled states, over all its element's atoms, and its marks are the means around their 10% and 90% points. Its count includes its share of the bonds, so a formally empty shell has one too.", "In our tests against measurement (in arXiv:1505.05245 and arXiv:2007.11150), r²SCAN put the d states of Zn and Cd 1.6 to 3.2 eV too high.", "Energies are from the Fermi level, and states are counted down to −12 eV, or −17 for Zr 4d and Zn 3d. A shell may have gaps between its marks, so its centre is a mean and needn't be a level. Weight in a distant band can pull a mark far out, and the centre too.", "Densities of states are of both spins, and are converged to about 5%, except beside narrow peaks and in dips. Those at the Fermi level are averaged over about 0.1 eV, so beside a steep edge they take in its tail.", "The rest of the states lies in shells that aren't named, such as most elements' outer s, or in no orbital, as between the atoms. Most metals' empty p shells aren't projected on, so their neighbours' counts and shares take in part of that weight.", "These states are calculated without spin–orbit coupling, which would split Pt 5d."], "values": {"filled_shells": {"Zr 4d": {"electrons_per_atom": 3.3, "centre_eV": -2.25, "lower_mark_eV": -6.0, "upper_mark_eV": -0.3}, "Pt 5d": {"electrons_per_atom": 9.1, "centre_eV": -3.74, "lower_mark_eV": -5.8, "upper_mark_eV": -2.2}, "Zn 3d": {"electrons_per_atom": 9.9, "centre_eV": -7.39, "lower_mark_eV": -7.8, "upper_mark_eV": -6.7}}, "states_at_the_fermi_level_per_eV_per_atom": 0.61, "mean_states_per_eV_per_atom_in_ranges_from_the_fermi_level": {"−1.5 to 0 eV": 0.53, "−0.3 to 0 eV": 0.6, "0 to 0.3 eV": 0.65, "0 to 1.5 eV": 0.43}, "shares_at_the_fermi_level_percent": {"Zr 4d": 56, "Pt 5d": 10, "Zn 3d": 1, "the rest": 33}, "states_at_the_fermi_level_per_eV_per_atom_of_its_element": {"Zr 4d": 1.36, "Pt 5d": 0.24, "Zn 3d": 0.016}}, "structure": {"cell": {"a": 4.291, "b": 9.38, "c": 6.577}, "sites": [["Zr", "4c", 0, 0.085, 0.25], ["Pt", "4c", 0, 0.7909, 0.25], ["Zn", "8f", 0, 0.3752, 0.0567]], "relaxed_in": "r²SCAN", "starting_structure": "a calculated one from the Alexandria database"}, "ground_state": {"method": "r²SCAN", "program": "our DFT code", "energy_above_hull_meV_per_atom": 64, "magnetic_order": "none"}, "notes_on_the_results": {"notes": ["Within 1.5 eV of the Fermi level the density of states, per eV and atom and averaged over about 0.1 eV, is highest (0.71) at +0.10 eV. It stays above half of that from −1.18 to +0.58 eV. Within 1.5 eV of the Fermi level it is lowest (0.17) at +0.85 eV.", "The remaining notes are on the crystal's structure and ground state.", "The crystal's relaxation began in space group P2_1/m with 8 atoms in the primitive cell, and ended within 0.03 Å of the higher symmetry of space group Cmcm."]}, "run_times": {"this_property": ["Our DFT code, r²SCAN single point with density of states (8 atoms, 432 k-points, 2,380-point k-mesh for the density of states): 55 s on 16 vCPUs (Intel Xeon)."]}}